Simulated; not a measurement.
{"formula": "Ti8FeCo2", "space_group": "C2/m", "property": "relaxed structure and formation energy", "method": {"name": "r²SCAN", "program": "dft", "known_error": "On alloys and other crystals with few anions or none in our tests, it missed measured formation enthalpies by 0.05 eV per atom and volumes by 1.5% on average. Its competing phases and elements may have used any of our builds. Put on one zero, their energies agreed within 0.13 meV per atom in nine of ten, but about one magnetic run in fifty ended in another state."}, "notes": ["A learned potential took the relaxation's first steps, and DFT finished it. No distortion of lower symmetry was looked for, except any that an order of spins or orbitals brings, so the crystal may be unstable against one.", "The hull is built from a list of measured and predicted phases of these elements, in the same method. Most of those were relaxed by a learned potential and then loosely by DFT, which in a few left the potential's cell as it was.", "In our tests the cohesive energies of 22 transition metals missed by 0.4 eV per atom on average, and a compound carries its elements' errors in proportion.", "The states at the Fermi level are averaged over about 0.1 eV.", "A label such as Ti1 counts that element's sites, in the structure's order.", "The formation energy is relative to ω-Ti (lower in r²SCAN than its usual form), ferromagnetic bcc Fe and ferromagnetic fcc Co (lower in r²SCAN than its usual form).", "Our list of phases has no other structure of this formula, so none was compared.", "r²SCAN puts the magnetic metals Cr, Fe and Co too low in energy beside many of their compounds, so one that has been made can seem unstable, most of all where that element is among its competing phases. In our tests, the formation energies of CoSb, Co₂P, Zr₂Co, HfCo₂, FeGe, FeSi and Cr₃Si lay about 0.1 to 0.2 eV per atom above measured ones, but those of Pt's alloys with Cr or Fe (CrPt₃, FePt, FePt₃ and Fe₃Pt) lay about as far below."], "values": {"formation_energy_eV_per_atom": -0.114, "energy_above_hull_meV_per_atom": 80, "cohesive_energy_eV_per_atom": 4.8, "band_gap_eV": 0.0, "states_at_fermi_level_per_eV_per_atom": 0.59, "unenhanced_sommerfeld_coefficient_mJ_per_K2_per_mol_of_atoms": 1.38, "density_g_per_cm3": 5.59, "volume_Å3_per_atom": 15.02, "magnetic_order": "none", "dimensions_of_bonding": 3, "is_polar": false, "nearest_neighbours_Å": {"Ti–Co": 2.23, "Ti–Fe": 2.39}, "neighbours": {"Ti1": "1 Fe at 2.55 Å, 10 Ti at 2.69 to 3.19 Å and 3 Co (2 at 3.00 and 1 at 3.16 Å)", "Ti2": "3 Co (1 at 2.23 and 2 at 2.63 Å), 1 Fe at 2.39 Å and 9 Ti at 2.77 to 3.15 Å", "Ti3": "3 Co (1 at 2.25 and 2 at 2.66 Å) and 11 Ti at 2.72 to 3.49 Å [1 more Co at 3.30 Å]", "Ti4": "1 Co at 2.45 Å, 2 Fe at 2.65 Å and 11 Ti (9 at 2.79 to 3.06 and 2 at 3.44 to 3.49 Å)", "Fe": "8 Ti (2 at 2.39, 2 at 2.55 and 4 at 2.65 Å) [cube]", "Co": "10 Ti (7 at 2.23 to 2.66 and 3 at 3.00 to 3.16 Å)"}, "shortest_distances_of_other_pairs_Å": {"Co–Co": 3.68}, "lowest_mixture_of_other_formulas": [{"formula": "Ti3FeCo2", "space_group": "P-3m1", "share_of_atoms": 0.545, "formation_energy_eV_per_atom": -0.355, "structure_is_from": "Alexandria"}, {"formula": "Ti", "share_of_atoms": 0.455}], "energy_above_that_mixture_meV_per_atom": 80}, "structure": {"cell": {"a": 14.026, "b": 4.337, "c": 5.521, "beta": 100.25}, "sites": [["Ti", "4i", 0.0896, 0, 0.4451], ["Ti", "4i", 0.1671, 0, 0.9603], ["Ti", "4i", 0.3137, 0, 0.6849], ["Ti", "4i", 0.4652, 0, 0.2472], ["Fe", "2a", 0, 0, 0], ["Co", "4i", 0.2923, 0, 0.2714]], "relaxed_in": "r²SCAN", "before_relaxation": {"source": "a calculated one from the Alexandria database", "space_group": "C2/m", "cell": {"a": 14.079, "b": 4.34, "c": 5.563, "beta": 100.24}, "sites": [["Ti", "4i", 0.09, 0, 0.4454], ["Ti", "4i", 0.1665, 0, 0.9591], ["Ti", "4i", 0.3139, 0, 0.6872], ["Ti", "4i", 0.4662, 0, 0.2479], ["Fe", "2a", 0, 0, 0], ["Co", "4i", 0.2933, 0, 0.2722]]}}, "notes_on_the_results": {"notes": ["No lower state came from starting with parallel or opposed spins."]}, "run_times": {"relaxation_and_ground_state": ["The learned potential PET-OMat, first guess at the structure, which DFT may not use (11 atoms): 11 s on 4 vCPUs (AMD EPYC).", "r²SCAN single point, 3 runs (11 atoms): from 20 s (288 k-points, light settings) to 32 s (64 k-points, spin-polarised) on 4 vCPUs (AMD EPYC), summing to 72 s.", "r²SCAN single point, 27 runs: from 13 s (11 atoms, 270 k-points, spin-polarised, light settings) to 2.1 min (22 atoms, 144 k-points, spin-polarised, light settings) on 16 vCPUs, summing to 20 min.", "r²SCAN relaxation, 7 runs: from 28 s (11 atoms, 270 k-points, 7 steps) to 6.2 min (22 atoms, 120 k-points, spin-polarised, 10 steps) on 16 vCPUs, summing to 14 min.", "r²SCAN single point with band energies (11 atoms, 288 k-points, bands at 341 k-points): 17 s on 16 vCPUs (AMD EPYC).", "Together these used 9.4 vCPU-hours."]}}